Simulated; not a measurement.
{"series": "A metal's adatom takes a ligand from the terrace and desorbs (the metal and its face: W on W(110); the element that it takes: Cl; the atoms of that element that it already has: 2; its other ligands, which are O atoms: 0)", "what_changes": "the atoms of that element on the cell's terrace", "about": "These values are gathered from the members' own records, and the series may have further members that aren't given here. A pair of members is compared in the methods that have both. The methods disagree on it if two put it in opposite orders, each by more than any stated margin, and it's otherwise too close to tell if one is within that margin. Signs are counted likewise. A percentage is null where the mean size is within the margin. Agreement between methods doesn't show that they're right.", "quantities": [{"quantity": "the barrier to the ligand's uptake, from the lowest earlier minimum, in eV", "methods_and_checks": ["Plane-wave PAW DFT on slabs in the DFT code, with no zero-point terms. A learned potential proposed the structures, r²SCAN+rVV10 converged them, and any other method is a single point on those. This sort of step hasn't been checked against measurements. In a related check of 14 measured bonds of H, O, Cl and I atoms to metals, r²SCAN+rVV10 overbound by a mean 12% (28% in the four with a halogen), where RPBE erred by 5%. RPBE has no dispersion term, so can put a state that dispersion binds, as it does a large adsorbed molecule, far too high. The methods' agreement is therefore also counted without it. Each member's path starts from just one arrangement. So a difference of several tenths of an eV, or as much as a barrier itself, may only reflect the side from which the ligand comes, or a missed path."], "members": [{"member": "1", "note": "Its own record lists a doubt.", "r²SCAN+rVV10": 1.25, "rev-vdW-DF2": 1.15, "RPBE": 0.9}, {"member": "4", "note": "Its own record lists a doubt.", "r²SCAN+rVV10": 1.25, "rev-vdW-DF2": 1.13, "RPBE": 0.84}], "agreement": {"margin": 0.03, "all methods but RPBE": {"on_each_member's_sign": {"agree": 2, "disagree": 0}, "on_each_pair's_order": {"agree": 0, "disagree": 0, "too_close_to_tell": 1}}, "all methods": {"on_each_member's_sign": {"agree": 2, "disagree": 0}, "on_each_pair's_order": {"agree": 0, "disagree": 0, "too_close_to_tell": 1}}, "rev-vdW-DF2 against r²SCAN+rVV10": {"on_each_member's_sign": {"agree": 2, "disagree": 0}, "on_each_pair's_order": {"agree": 0, "disagree": 0, "too_close_to_tell": 1}, "mean_difference": -0.11, "mean_absolute_difference_as_percent_of_the_mean_size": 8.8, "mean_absolute_difference_in_changes_between_members_as_percent_of_their_mean_size": null}, "RPBE against r²SCAN+rVV10": {"on_each_member's_sign": {"agree": 2, "disagree": 0}, "on_each_pair's_order": {"agree": 0, "disagree": 0, "too_close_to_tell": 1}, "mean_difference": -0.38, "mean_absolute_difference_as_percent_of_the_mean_size": 30.4, "mean_absolute_difference_in_changes_between_members_as_percent_of_their_mean_size": null}}}, {"quantity": "the reaction energy of the ligand's uptake, to the lowest adsorbed product found, in eV", "methods_and_checks": ["Plane-wave PAW DFT on slabs in the DFT code, with no zero-point terms. A learned potential proposed the structures, r²SCAN+rVV10 converged them, and any other method is a single point on those. This sort of step hasn't been checked against measurements. In a related check of 14 measured bonds of H, O, Cl and I atoms to metals, r²SCAN+rVV10 overbound by a mean 12% (28% in the four with a halogen), where RPBE erred by 5%. RPBE has no dispersion term, so can put a state that dispersion binds, as it does a large adsorbed molecule, far too high. The methods' agreement is therefore also counted without it."], "members": [{"member": "1", "note": "Its own record lists a doubt.", "r²SCAN+rVV10": 0.99, "rev-vdW-DF2": 0.91, "RPBE": 0.63}, {"member": "4", "note": "Its own record lists a doubt.", "r²SCAN+rVV10": 0.93, "rev-vdW-DF2": 0.78, "RPBE": 0.45}], "agreement": {"margin": 0.03, "all methods but RPBE": {"on_each_member's_sign": {"agree": 2, "disagree": 0}, "on_each_pair's_order": {"agree": 1, "disagree": 0}}, "all methods": {"on_each_member's_sign": {"agree": 2, "disagree": 0}, "on_each_pair's_order": {"agree": 1, "disagree": 0}}, "rev-vdW-DF2 against r²SCAN+rVV10": {"on_each_member's_sign": {"agree": 2, "disagree": 0}, "on_each_pair's_order": {"agree": 1, "disagree": 0}, "mean_difference": -0.115, "mean_absolute_difference_as_percent_of_the_mean_size": 12.0, "mean_absolute_difference_in_changes_between_members_as_percent_of_their_mean_size": 116.7}, "RPBE against r²SCAN+rVV10": {"on_each_member's_sign": {"agree": 2, "disagree": 0}, "on_each_pair's_order": {"agree": 1, "disagree": 0}, "mean_difference": -0.42, "mean_absolute_difference_as_percent_of_the_mean_size": 43.8, "mean_absolute_difference_in_changes_between_members_as_percent_of_their_mean_size": 200.0}}}, {"quantity": "the desorption energy of the lowest adsorbed product found, in eV", "methods_and_checks": ["Plane-wave PAW DFT on slabs in the DFT code, with no zero-point terms. A learned potential proposed the structures, r²SCAN+rVV10 converged them, and any other method is a single point on those. This sort of step hasn't been checked against measurements. In a related check of 14 measured bonds of H, O, Cl and I atoms to metals, r²SCAN+rVV10 overbound by a mean 12% (28% in the four with a halogen), where RPBE erred by 5%. RPBE has no dispersion term, so can put a state that dispersion binds, as it does a large adsorbed molecule, far too high. The methods' agreement is therefore also counted without it."], "members": [{"member": "1", "note": "Its own record lists a doubt.", "r²SCAN+rVV10": 5.78, "rev-vdW-DF2": 5.75, "RPBE": 4.19}, {"member": "4", "note": "Its own record lists a doubt.", "r²SCAN+rVV10": 5.82, "rev-vdW-DF2": 5.81, "RPBE": 4.16}], "agreement": {"margin": 0.03, "all methods but RPBE": {"on_each_member's_sign": {"agree": 2, "disagree": 0}, "on_each_pair's_order": {"agree": 1, "disagree": 0}}, "all methods": {"on_each_member's_sign": {"agree": 2, "disagree": 0}, "on_each_pair's_order": {"agree": 0, "disagree": 0, "too_close_to_tell": 1}}, "rev-vdW-DF2 against r²SCAN+rVV10": {"on_each_member's_sign": {"agree": 2, "disagree": 0}, "on_each_pair's_order": {"agree": 1, "disagree": 0}, "mean_difference": -0.02, "mean_absolute_difference_as_percent_of_the_mean_size": 0.3, "mean_absolute_difference_in_changes_between_members_as_percent_of_their_mean_size": 50.0}, "RPBE against r²SCAN+rVV10": {"on_each_member's_sign": {"agree": 2, "disagree": 0}, "on_each_pair's_order": {"agree": 0, "disagree": 0, "too_close_to_tell": 1}, "mean_difference": -1.62, "mean_absolute_difference_as_percent_of_the_mean_size": 28.0, "mean_absolute_difference_in_changes_between_members_as_percent_of_their_mean_size": 175.0}}}, {"quantity": "the reaction energy, to the product in the gas, in eV", "methods_and_checks": ["Plane-wave PAW DFT on slabs in the DFT code, with no zero-point terms. A learned potential proposed the structures, r²SCAN+rVV10 converged them, and any other method is a single point on those. This sort of step hasn't been checked against measurements. In a related check of 14 measured bonds of H, O, Cl and I atoms to metals, r²SCAN+rVV10 overbound by a mean 12% (28% in the four with a halogen), where RPBE erred by 5%. RPBE has no dispersion term, so can put a state that dispersion binds, as it does a large adsorbed molecule, far too high. The methods' agreement is therefore also counted without it."], "members": [{"member": "1", "note": "Its own record lists a doubt.", "r²SCAN+rVV10": 6.78, "rev-vdW-DF2": 6.65, "RPBE": 4.82}, {"member": "4", "note": "Its own record lists a doubt.", "r²SCAN+rVV10": 6.75, "rev-vdW-DF2": 6.6, "RPBE": 4.61}], "agreement": {"margin": 0.03, "all methods but RPBE": {"on_each_member's_sign": {"agree": 2, "disagree": 0}, "on_each_pair's_order": {"agree": 0, "disagree": 0, "too_close_to_tell": 1}}, "all methods": {"on_each_member's_sign": {"agree": 2, "disagree": 0}, "on_each_pair's_order": {"agree": 0, "disagree": 0, "too_close_to_tell": 1}}, "rev-vdW-DF2 against r²SCAN+rVV10": {"on_each_member's_sign": {"agree": 2, "disagree": 0}, "on_each_pair's_order": {"agree": 0, "disagree": 0, "too_close_to_tell": 1}, "mean_difference": -0.14, "mean_absolute_difference_as_percent_of_the_mean_size": 2.1, "mean_absolute_difference_in_changes_between_members_as_percent_of_their_mean_size": 66.7}, "RPBE against r²SCAN+rVV10": {"on_each_member's_sign": {"agree": 2, "disagree": 0}, "on_each_pair's_order": {"agree": 0, "disagree": 0, "too_close_to_tell": 1}, "mean_difference": -2.05, "mean_absolute_difference_as_percent_of_the_mean_size": 30.3, "mean_absolute_difference_in_changes_between_members_as_percent_of_their_mean_size": 600.0}}}]}